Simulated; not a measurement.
{"formula": "Y2IrSi", "space_group": "Amm2", "property": "relaxed structure and formation energy", "method": {"name": "r²SCAN", "program": "dft", "known_error": "On alloys and other crystals with few anions or none in our tests, it missed measured formation enthalpies by 0.05 eV per atom and volumes by 1.5% on average. Its competing phases and elements may have used any of our builds. Put on one zero, their energies agreed within 0.13 meV per atom in nine of ten, but about one magnetic run in fifty ended in another state."}, "notes": ["A learned potential took the relaxation's first steps, and DFT finished it. No distortion of lower symmetry was looked for, except any that an order of spins or orbitals brings, so the crystal may be unstable against one.", "The values with spin–orbit coupling rest on a further run, with no atom moved. All the others leave it out.", "The hull is built from a list of measured and predicted phases of these elements, in the same method. Most of those were relaxed by a learned potential and then loosely by DFT, which in a few left the potential's cell as it was.", "In our tests the cohesive energies of 22 transition metals missed by 0.4 eV per atom on average, and a compound carries its elements' errors in proportion.", "The states at the Fermi level are averaged over about 0.1 eV.", "A label such as Y1 counts that element's sites, in the structure's order.", "The formation energy is relative to hcp Y (ferromagnetic in r²SCAN, unlike the real metal; the moments lower that metal by about 40 meV per Y atom), fcc Ir and diamond Si.", "Our list of phases has no other structure of this formula, so none was compared."], "values": {"formation_energy_eV_per_atom": -0.933, "energy_above_hull_meV_per_atom": 44, "cohesive_energy_eV_per_atom": 5.94, "band_gap_eV": 0.0, "states_at_fermi_level_per_eV_per_atom": 0.57, "unenhanced_sommerfeld_coefficient_mJ_per_K2_per_mol_of_atoms": 1.33, "density_g_per_cm3": 7.52, "volume_Å3_per_atom": 21.99, "magnetic_order": "none", "formation_energy_with_spin_orbit_eV_per_atom": -0.927, "band_gap_with_spin_orbit_eV": 0.0, "states_at_fermi_level_with_spin_orbit_per_eV_per_atom": 0.58, "dimensions_of_bonding": 3, "is_polar": true, "nearest_neighbours_Å": {"Ir–Si": 2.47, "Y–Ir": 2.96, "Y–Si": 3.0}, "neighbours": {"Y1": "4 Si at 3.00 Å, 3 Ir (1 at 3.00 and 2 at 3.12 Å) and 6 Y (2 at 3.59 and 4 at 3.69 Å)", "Y2": "4 Ir at 2.96 Å, 3 Si (2 at 3.02 and 1 at 3.14 Å) and 6 Y (2 at 3.59 and 4 at 3.69 Å)", "Ir": "2 Si at 2.47 Å (106° apart) and 7 Y (4 at 2.96, 1 at 3.00 and 2 at 3.12 Å)", "Si": "2 Ir at 2.47 Å (106° apart) and 7 Y (4 at 3.00, 2 at 3.02 and 1 at 3.14 Å)"}, "shortest_distances_of_other_pairs_Å": {"Ir–Ir": 3.94, "Si–Si": 3.94}, "lowest_mixture_of_other_formulas": [{"formula": "Y3Ir2Si2", "space_group": "Cmcm", "share_of_atoms": 0.636, "formation_energy_eV_per_atom": -1.074, "structure_is_by_analogy": true}, {"formula": "Y5Ir3", "space_group": "P4/ncc", "share_of_atoms": 0.182, "formation_energy_eV_per_atom": -0.832, "structure_is_from": "the Materials Project"}, {"formula": "Y5Si3", "space_group": "P6_3/mcm", "share_of_atoms": 0.182, "formation_energy_eV_per_atom": -0.784, "structure_is_from": "the Materials Project"}], "energy_above_that_mixture_meV_per_atom": 44}, "structure": {"cell": {"a": 3.938, "b": 4.201, "c": 10.631}, "sites": [["Y", "2a", 0, 0, 0], ["Y", "2b", 0.5, 0, 0.2826], ["Ir", "2a", 0, 0, 0.7176], ["Si", "2b", 0.5, 0, 0.5779]], "relaxed_in": "r²SCAN", "before_relaxation": {"source": "a calculated one from the Alexandria database", "space_group": "Amm2", "cell": {"a": 3.97, "b": 4.201, "c": 10.605}, "sites": [["Y", "2a", 0, 0, 0], ["Y", "2b", 0.5, 0, 0.2836], ["Ir", "2a", 0, 0, 0.7175], ["Si", "2b", 0.5, 0, 0.5762]]}}, "notes_on_the_results": {"notes": ["No lower state came from starting with parallel or opposed spins."]}, "run_times": {"relaxation_and_ground_state": ["The learned potential PET-MAD, first guess at the structure, which DFT may not use (4 atoms): 10 s on 4 vCPUs (Intel Xeon).", "r²SCAN single point, 10 runs: from 7 s (4 atoms, 420 k-points, light settings) to 40 s (8 atoms, 210 k-points, spin-polarised, light settings) on 4 vCPUs, summing to 2.4 min.", "r²SCAN single point, 2 runs (8 atoms, spin-polarised, light settings): 11 s (200 k-points) and 11 s (240 k-points) on 16 vCPUs (AMD EPYC).", "r²SCAN relaxation, 2 runs (4 atoms): 12 s (448 k-points, 3 steps) and 14 s (480 k-points, 7 steps) on 4 vCPUs.", "r²SCAN relaxation (4 atoms, 2,496 k-points, 6 steps): 42 s on 16 vCPUs (AMD EPYC).", "r²SCAN single point with band energies (4 atoms, 480 k-points, bands at 401 k-points): 15 s on 4 vCPUs (Intel Xeon 6975P-C).", "r²SCAN single point with density of states (4 atoms, 2,025 k-points): 9 s on 16 vCPUs (AMD EPYC).", "r²SCAN+SOC single point with density of states (4 atoms, 2,025 k-points): 28 s on 16 vCPUs (AMD EPYC).", "Together these used 40 vCPU-minutes."]}}